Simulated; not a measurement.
{"formula": "Cr2VTe6", "space_group": "C2/m", "property": "band gap", "method": {"name": "HSE06, without phonons or spin–orbit coupling", "program": "dft", "known_error": "In our tests HSE06 left no gap in two magnets that are measured to have one of about 1 eV or more."}, "notes": ["The calculation keeps the crystal's symmetry, so it could miss a gap that needs orbitals or charges to order, or atoms to pair.", "The remaining notes are on the crystal's structure and ground state.", "r²SCAN+rVV10 can give a metal moments that are too large, or that the real one lacks, and can choose the wrong order."], "caution": "The crystal's structure or ground state is in some doubt; see the notes after the results.", "values": {"band_gap_eV": 0.0}, "structure": {"cell": {"a": 14.13, "b": 3.809, "c": 9.059, "beta": 106.22}, "sites": [["Cr", "4i", 0.3382, 0, 0.6757], ["V", "2a", 0, 0, 0], ["Te", "4i", 0.0233, 0, 0.3055], ["Te", "4i", 0.3025, 0, 0.3651], ["Te", "4i", 0.3596, 0, 0.9801]], "relaxed_in": "r²SCAN+rVV10", "starting_structure": "a calculated one from the Alexandria database"}, "ground_state": {"method": "r²SCAN+rVV10", "program": "dft", "energy_above_hull_meV_per_atom": 50, "band_gap_eV": 0.0, "band_gap_with_spin_orbit_eV": 0.0, "magnetic_order": "antiferromagnetic", "kind_of_order_is_decided_in_this_method": false}, "notes_on_the_results": {"notes": ["The remaining notes are on the crystal's structure and ground state.", "The magnetic order is undecided, since the lowest states are too close to rank with confidence."]}, "run_times": {"this_property": ["HSE06 single point with band energies, 2 runs (18 atoms, 48 k-points, bands at 9 k-points, spin-polarised): 75 s to 1.9 min each on 32 vCPUs (AMD EPYC).", "PBEsol+U single point, 6 runs (18 atoms, 12 k-points, spin-polarised): 13 to 45 s each on 4 vCPUs (AMD EPYC), summing to 2.4 min.", "PBEsol+U search for the lowest filling of the orbitals (18 atoms, 12 k-points, spin-polarised, light settings): 3.3 min on 4 vCPUs (AMD EPYC).", "Together these used 2.0 vCPU-hours."]}}